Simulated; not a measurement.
{"formula": "Y5ZnS4", "space_group": "I4/m", "property": "relaxed structure and formation energy", "method": {"name": "r²SCAN", "program": "dft", "known_error": "On compounds other than oxides and halides in our tests, it missed measured formation enthalpies by 0.06 eV per atom and volumes by 1.6% on average. Its competing phases and elements may have used one too. Put on one zero, their energies agreed within 0.13 meV per atom in nine of ten, but about one magnetic run in fifty ended in another state."}, "notes": ["A learned potential took the relaxation's first steps, and DFT finished it. No distortion of lower symmetry was looked for, except any that an order of spins or orbitals brings, so the crystal may be unstable against one.", "The hull is built from a list of measured and predicted phases of these elements, in the same method. Most of those were relaxed by a learned potential and then loosely by DFT, which in a few left the potential's cell as it was.", "In our tests the cohesive energies of 22 transition metals missed by 0.4 eV per atom on average, and a compound carries its elements' errors in proportion.", "The states at the Fermi level are averaged over about 0.1 eV.", "A label such as Y1 counts that element's sites, in the structure's order.", "The formation energy is relative to hcp Y (ferromagnetic in r²SCAN, unlike the real metal; the moments lower that metal by about 40 meV per Y atom), hcp Zn and orthorhombic S₈.", "Our list of phases has no other structure of this formula, so none was compared."], "values": {"formation_energy_eV_per_atom": -1.904, "energy_above_hull_meV_per_atom": 0, "cohesive_energy_eV_per_atom": 5.29, "band_gap_eV": 0.0, "states_at_fermi_level_per_eV_per_atom": 0.31, "unenhanced_sommerfeld_coefficient_mJ_per_K2_per_mol_of_atoms": 0.74, "density_g_per_cm3": 4.83, "volume_Å3_per_atom": 21.92, "magnetic_order": "none", "dimensions_of_bonding": 3, "is_polar": false, "nearest_neighbours_Å": {"Y–S": 2.77, "Y–Zn": 2.8}, "neighbours": {"Y1": "2 Zn at 2.80 Å and 4 S at 2.83 Å", "Y2": "5 S at 2.77 to 2.81 Å and 1 Zn at 2.81 Å", "Zn": "6 Y (2 at 2.80 and 4 at 2.81 Å) [octahedron]", "S": "6 Y at 2.77 to 2.83 Å"}, "shortest_distances_of_other_pairs_Å": {"Y–Y": 3.95}, "lowest_mixture_of_other_formulas": [{"formula": "Y6ZnS5", "space_group": "C2/m", "share_of_atoms": 0.9, "formation_energy_eV_per_atom": -1.964, "structure_is_from": "Alexandria"}, {"formula": "Y2ZnS", "space_group": "Cmcm", "share_of_atoms": 0.1, "formation_energy_eV_per_atom": -1.341, "structure_is_from": "Alexandria"}], "energy_above_that_mixture_meV_per_atom": -2}, "structure": {"cell": {"a": 8.851, "c": 5.597}, "sites": [["Y", "2a", 0, 0, 0], ["Y", "8h", 0.1995, 0.3992, 0], ["Zn", "2b", 0, 0, 0.5], ["S", "8h", 0.0988, 0.6964, 0]], "relaxed_in": "r²SCAN", "before_relaxation": {"source": "a calculated one from the Alexandria database", "space_group": "I4/m", "cell": {"a": 8.864, "c": 5.607}, "sites": [["Y", "2a", 0, 0, 0], ["Y", "8h", 0.1968, 0.3984, 0], ["Zn", "2b", 0, 0, 0.5], ["S", "8h", 0.0998, 0.6974, 0]]}}, "notes_on_the_results": {"notes": ["Through its 4 S, Y1 shares edges with 4 Y, and corners with 12 Y (Y–S–Y 90 to 179°). Through its 5 S, Y2 shares edges with 8 Y, and corners with 9 Y (Y–S–Y 90 to 179°). That count leaves out Zn.", "The relaxed crystal is itself among the listed phases, one from Alexandria.", "No lower state came from starting with parallel spins."]}, "run_times": {"relaxation_and_ground_state": ["The learned potential PET-MAD, first guess at the structure, which DFT may not use (10 atoms): 14 s on 4 vCPUs (Intel Xeon).", "r²SCAN single point, 5 runs (10 atoms): from 12 s (45 k-points, spin-polarised) to 23 s (384 k-points) on 4 vCPUs (AMD EPYC), summing to 79 s.", "r²SCAN relaxation (10 atoms, 180 k-points, 5 steps): 7 s on 16 vCPUs (AMD EPYC).", "r²SCAN single point with band energies (10 atoms, 256 k-points, bands at 191 k-points): 17 s on 16 vCPUs (AMD EPYC).", "Together these used 13 vCPU-minutes."]}}